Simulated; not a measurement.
{"subject": "Diffusion of one Al adatom on bare TaC(100)", "series": ["Adatoms on bare TaC(100), in which the adatom changes", "Al adatoms on bare faces of compounds and semiconductors, in which the substrate changes"], "substrate": "The cell has Ta₃₆C₃₆ and one adatom, in 9.45 × 9.45 Å at 90°, and is 22.2 Å high. The slab was cut from the bulk crystal, with 4 atomic layers. The lowest 2 are held at the bulk's places. Its lattice constants are r²SCAN+rVV10's. The clean slab was relaxed in each semilocal method, also from one random shake, which found nothing lower by over 0.02 eV.", "method": {"r²SCAN+rVV10": "Plane-wave PAW in the DFT code, with a cutoff of 450 eV (the middle of a smooth one), 4 × 4 k-points shifted off Γ, Gaussian smearing of 0.15 eV extrapolated to zero, and a dipole correction. Sites and saddles were run without spin, unless a test of each found a lower magnetic state. Each site and saddle is converged to 0.03 eV/Å on DFT's own forces, and each saddle's DFT curvature along its path is negative or nearly zero, unless a doubt says otherwise. Forces had an SCF tolerance of 1e-6 eV an atom, which is looser than the default. Each energy had the default, and the program's search for lower electronic states.", "rev-vdW-DF2": "Converged in the same way in the same cell, with a cutoff of 420 eV. Its points began at r²SCAN+rVV10's, and it had no search of its own for other sites or paths.", "RPBE": "Converged in the same way in the same cell, with a cutoff of 420 eV. Its points began at r²SCAN+rVV10's, and it had no search of its own for other sites or paths.", "search": "The learned potential PET-MAD-S v1.6.0, corrected to this case's 11 r²SCAN+rVV10 points, proposed the structures. From 6 unlike places it found 1 site and traced 1 path between sites. Exchange with the surface's atoms isn't covered. Every energy here is DFT's, but which sites a saddle joins, and the stability of each point in other directions, rest on that corrected potential.", "left_out": "The energies have no zero-point or thermal part, and no spin–orbit coupling. The cell is neutral, and the surface has no defects but those named."}, "known_errors": ["Against 87 measured barriers on flat faces, mostly of metals, r²SCAN+rVV10's median error is 26% (0.08 eV), more often too high than too low, which misses our mark of 20%. Between cases that share an adatom or a substrate and differ by over 0.1 eV, it has the right order in 169 of 186 pairs, with a mean error of 47% of the mean difference. The measurements have errors too, and those of different laboratories sometimes differ severalfold. Only 9 of them aren't on metals (Ge(001), Si(001), TiO2(110), graphene), and there the median error is 31% (0.09 eV), or 26% in PBEsol.", "Against 26 measured adsorption energies of metal atoms, nearly all on metals, r²SCAN+rVV10's median error is 26% (0.53 eV; always guessing the measured median gives 15%), and it binds too strongly in 21. That misses our mark of 10%.", "A harder search from other starts, begun on another potential, was made for 19 random cases of this sort (4 slower ones, on the less symmetric faces above all, had not ended, and may do worse). It changed 1 of 18 barriers by over 0.03 eV (+0.12 eV), and 3 more had a value in only one of the searches. Rearranged structures are only met by chance, and it met one over 0.1 eV below the usual search's lowest in 4 of those cases. In one its lowest site was 0.1 eV (3%) lower.", "Thicker or wider slabs of this sort weren't tried with an adatom."], "meanings": "An adsorption energy is from the clean slab and the free atom, and is negative where the atom binds. A barrier for hopping is the highest saddle on the lowest route that was found from the adatom's lowest site to a copy of it, less that site's energy. A structure counts as rearranged, and not as a site, if an atom of the slab has left its place, or if the adatom lies over 2 Å below where it would touch the slab from above (by covalent radii).", "energies_eV": {"barrier for hopping, in the easiest direction": {"r²SCAN+rVV10": 0.448, "rev-vdW-DF2": 0.378, "RPBE": 0.373}, "adsorption energy": {"r²SCAN+rVV10": -3.293, "rev-vdW-DF2": -3.042, "RPBE": -2.618}}, "agreement_between_methods": ["The barrier for hopping spans 0.075 eV among these 3 methods, or 19% of their mean size.", "The adsorption energy spans 0.675 eV among these 3 methods, or 23% of their mean size.", "They agree on the sign of each energy that more than one of them gives."], "rates_per_second": {"about": "At 25, 100, 250 and 400 °C, for crossing one copy of that saddle from the site that its barrier counts from, by transition-state theory with no tunnelling or recrossing. Every method takes r²SCAN+rVV10's prefactors, which treat the adatom alone, on a held slab, as a quantum harmonic oscillator. The prefactors haven't been checked against measurements, and an error of 0.1 eV in a barrier changes a rate 49-fold at 25 °C and 5.6-fold at 400 °C.", "hopping, in the easiest direction": {"prefactor": "2.7e12, 2.7e12, 2.7e12, 2.7e12 (from vibrations of 3.9, 3.9 and 10.2 THz at the site, and 7.3 and 8.0 THz across the saddle)", "r²SCAN+rVV10": "7.3e4, 2.4e6, 1.3e8, 1.2e9", "rev-vdW-DF2": "1.1e6, 2.1e7, 6.1e8, 4.0e9", "RPBE": "1.3e6, 2.5e7, 6.9e8, 4.3e9", "fastest_over_slowest": "19, 10, 5.3, 3.6"}}, "routes_in_r²SCAN+rVV10": {"barrier for hopping, in the easiest direction": "Routes of this height span the whole plane. On the corrected potential one of them has 1 move, of 3.1 Å, and advances by (3.1, 0.0) Å."}, "sites_and_saddles_in_r²SCAN+rVV10": {"lowest site": {"nearest_neighbours_A": "1 C at 1.99, 2 Ta at 3.01, 2 Ta at 3.02", "height_over_the_clean_slab's_outermost_atom_A": 1.89, "most_displaced_atom_of_the_slab": "Ta, by 0.10 Å", "adatom's_Bader_charge_e": 0.62, "adatom's_Hirshfeld_moment_muB": 0.0, "change_in_the_work_function_eV": 0.6, "atoms_around_the_adatom_A": "Al 0.00 0.00 0.00; C 0.00 0.00 -1.99; Ta 1.59 -1.59 -2.01; Ta -1.59 -1.59 -2.01; Ta 1.59 1.59 -2.01; Ta -1.59 1.59 -2.01; C 0.00 -3.17 -1.91; C 3.17 0.00 -1.91; C -3.17 0.00 -1.91; C 0.00 3.17 -1.91; Ta 0.00 0.00 -4.11"}, "saddle of the hop": {"energy_over_the_lowest_site_eV": 0.448, "nearest_neighbours_A": "1 C at 2.41, 1 C at 2.43, 2 Ta at 2.66", "height_over_the_clean_slab's_outermost_atom_A": 1.92, "most_displaced_atom_of_the_slab": "Ta, by 0.11 Å", "adatom's_Bader_charge_e": 0.68, "adatom's_Hirshfeld_moment_muB": 0.0, "change_in_the_work_function_eV": 0.4, "adatom's_rough_share_of_the_motion_along_the_path": 0.97, "atoms_around_the_adatom_A": "Al 0.00 0.00 0.00; C 1.55 0.00 -1.85; C -1.57 0.00 -1.85; Ta -0.01 -1.68 -2.07; Ta -0.01 1.68 -2.07; C 1.57 -3.17 -1.93; C 1.57 3.17 -1.93; C -1.59 3.17 -1.93; C -1.59 -3.17 -1.93; Ta 3.14 1.58 -2.08; Ta 3.14 -1.58 -2.08; Ta -3.16 1.58 -2.08; Ta -3.16 -1.58 -2.08"}}, "clean_surface": {"work_function_eV": {"r²SCAN+rVV10": 3.59, "rev-vdW-DF2": 3.88, "RPBE": 3.41}, "top_layer's_d_band_centre_from_the_Fermi_level_eV": {"r²SCAN+rVV10": {"Ta": 0.7}}}, "free_atom": {"moment_muB": {"r²SCAN+rVV10": 1.0, "rev-vdW-DF2": 1.0, "RPBE": 1.0}}, "run_times": ["r²SCAN+rVV10 relaxation of a clean slab (72 atoms): 499 s on 16 vCPUs (AMD EPYC).", "search for sites and paths on the learned potential PET-MAD-S v1.6.0 (73 atoms): 48 s on 8 vCPUs (Intel Xeon).", "r²SCAN+rVV10 single points that steer the search in the DFT code (73 atoms): 402 s on 16 vCPUs (Intel Xeon).", "search for sites and paths on the learned potential PET-MAD-S v1.6.0, corrected to the DFT points so far, 2 runs (73 atoms): 117 to 121 s each on 8 vCPUs (AMD EPYC, Intel Xeon).", "r²SCAN+rVV10 points that settle a minimum, and its search for lower states, in the DFT code (73 atoms): 697 s on 16 vCPUs (Intel Xeon).", "r²SCAN+rVV10 points that settle a saddle, and its search for lower states, in the DFT code (73 atoms): 1,033 s on 16 vCPUs (Intel Xeon).", "r²SCAN+rVV10 single point of a clean slab, with the search for lower states, in the DFT code (72 atoms): 606 s on 16 vCPUs (Intel Xeon).", "r²SCAN+rVV10 states of a free atom in the DFT code (1 atoms): 222 s on 8 vCPUs (AMD EPYC).", "r²SCAN+rVV10 single points for the adatom's vibrations in the DFT code, 2 runs (73 atoms): 349 to 393 s each on 16 vCPUs (AMD EPYC, Intel Xeon).", "rev-vdW-DF2 relaxation of a clean slab, 2 runs (72 atoms): 44 to 298 s each on 16 vCPUs (AMD EPYC).", "rev-vdW-DF2 single point of a clean slab, with the search for lower states, in the DFT code (72 atoms): 289 s on 16 vCPUs (AMD EPYC).", "rev-vdW-DF2 states of a free atom in the DFT code (1 atoms): 147 s on 8 vCPUs (AMD EPYC).", "rev-vdW-DF2 points that settle a minimum, and its search for lower states, in the DFT code (73 atoms): 2,588 s on 16 vCPUs (Intel Xeon).", "rev-vdW-DF2 points that settle a saddle, and its search for lower states, in the DFT code (73 atoms): 395 s on 16 vCPUs (AMD EPYC).", "RPBE relaxation of a clean slab, 2 runs (72 atoms): 25 to 300 s each on 16 vCPUs (AMD EPYC).", "RPBE single point of a clean slab, with the search for lower states, in the DFT code (72 atoms): 260 s on 16 vCPUs (AMD EPYC).", "RPBE states of a free atom in the DFT code (1 atoms): 41 s on 8 vCPUs (AMD EPYC).", "RPBE points that settle a minimum, and its search for lower states, in the DFT code (73 atoms): 1,011 s on 16 vCPUs (Intel Xeon).", "RPBE points that settle a saddle, and its search for lower states, in the DFT code (73 atoms): 346 s on 16 vCPUs (AMD EPYC)."]}